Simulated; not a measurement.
{"formula": "CoGe2F6", "space_group": "C2/c", "property": "Bader charges", "method": {"name": "r²SCAN+U (U = 2.3 eV on Co), with Bader's analysis of the density", "program": "our DFT code", "known_error": "In our tests on over 100 crystals, our DFT code's and VASP's mean charges of an element differed by 0.01 e in the median, and by about 0.3 e at most, in perchlorates, where our DFT code's match a calculation with all the electrons."}, "notes": ["A Bader charge is not an oxidation state: in a salt it's usually smaller, and in an alloy it also counts how the atoms share the space.", "Our own script averages the atoms' charges, and gives any maximum of the density on a bond between two like atoms of a non-metal or metalloid to those atoms.", "The remaining notes are on the crystal's structure and ground state.", "In our tests on five chlorides and bromides, the gap in r²SCAN with a U was up to 1.5 eV too narrow. We have tested no fluoride, whose gap may be several eV too narrow.", "r²SCAN+U can choose the wrong magnetic order, or give one to a crystal that really has none."], "caution": "The crystal's structure or ground state is in some doubt; see the notes after the results.", "values": {"mean_charges_e": {"Co": 1.56, "Ge": 1.54, "F": -0.77}, "mean_basin_volumes_Å3": {"Co": 9.5, "Ge": 17.9, "F": 14.5}}, "structure": {"cell": {"a": 9.169, "b": 11.004, "c": 5.476, "beta": 105.49}, "sites": [["Co", "4e", 0, 0.0704, 0.25], ["Ge", "8f", 0.1526, 0.3711, 0.141], ["F", "8f", 0.1074, 0.3701, 0.4518], ["F", "8f", 0.1188, 0.0658, 0.6206], ["F", "8f", 0.1381, 0.2007, 0.1487]], "relaxed_in": "r²SCAN+U (U = 2.3 eV on Co)", "starting_structure": "a calculated one from the Alexandria database"}, "ground_state": {"method": "r²SCAN+U", "program": "our DFT code", "energy_above_hull_meV_per_atom": 113, "magnetic_order": "ferromagnetic", "kind_of_order_is_decided_in_this_method": false}, "notes_on_the_results": {"notes": ["The remaining notes are on the crystal's structure and ground state.", "The magnetic order is undecided, since the lowest states are too close to rank with confidence."]}, "run_times": {"this_property": ["Our DFT code, r²SCAN+U single point with Bader charges (18 atoms, 160 k-points, spin-polarised): 32 s on 16 vCPUs (AMD EPYC)."]}}